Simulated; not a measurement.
{"formula": "NaMnTiS4", "space_group": "P2/m", "property": "electric field gradients and quadrupole couplings", "method": {"name": "r²SCAN", "program": "dft", "known_error": "In our tests on 74 crystals, none a known magnet or with a U, 83 quadrupole couplings lay typically 10% from the measured ones, but small ones can be far off, and in four salts with nearly degenerate d orbitals Fe's Mössbauer splittings were mostly 1.6 to 3 times too large."}, "notes": ["The gradients are for atoms at rest. Vzz is the tensor's principal value of largest size. A coupling is the size of eQVzz/h, for the isotope's tabulated quadrupole moment Q (Stone, IAEA, INDC(NDS)-0833, 2021). A site's number counts its element's sites in the structure's order.", "The gradients are those of the magnetic state, whose order, uneven filling of the orbitals or slight distortion can give a site a gradient or an asymmetry that the structure's symmetry forbids. Where it makes a site's atoms differ, the largest is given. An NQR line leaves out the hyperfine field of that order, which would split it.", "The remaining notes are on the crystal's structure and ground state.", "Without a U, r²SCAN can turn an insulating sulfide or selenide with moments into a metal, as r²SCAN did GaV₄S₈ in our tests, though most such metals had no gap in HSE06 either.", "r²SCAN can give a metal moments that are too large, or that the real one lacks, and can choose the wrong order."], "caution": "Some of these results are doubtful; see the notes after them.", "values": {"sites": {"Na": {"Vzz_1e21_V_per_m2": -0.73, "asymmetry": 0.35, "Vzz_axis": "at 47° to its shortest bond (to S)", "isotope": "23Na", "quadrupole_coupling_size_MHz": 1.83, "highest_NQR_line_MHz": 0.934}, "Mn": {"Vzz_1e21_V_per_m2": 1.68, "asymmetry": 0.26, "isotope": "55Mn", "quadrupole_coupling_size_MHz": 13.4, "highest_NQR_line_MHz": 3.97}, "Ti": {"Vzz_1e21_V_per_m2": -3.67, "asymmetry": 0.31, "isotope": "49Ti", "quadrupole_coupling_size_MHz": 21.9, "highest_NQR_line_MHz": 4.66}, "S1": {"Vzz_1e21_V_per_m2": -5.41, "asymmetry": 0.33, "isotope": "33S", "quadrupole_coupling_size_MHz": 9.08, "highest_NQR_line_MHz": 4.62}, "S2": {"Vzz_1e21_V_per_m2": 3.45, "asymmetry": 0.53, "isotope": "33S", "quadrupole_coupling_size_MHz": 5.8, "highest_NQR_line_MHz": 3.03}}}, "structure": {"cell": {"a": 5.994, "b": 3.525, "c": 6.887, "beta": 89.99}, "sites": [["Na", "1a", 0, 0, 0], ["Mn", "1h", 0.5, 0.5, 0.5], ["Ti", "1c", 0, 0, 0.5], ["S", "2m", 0.331, 0, 0.695], ["S", "2n", 0.1664, 0.5, 0.298]], "relaxed_in": "r²SCAN", "starting_structure": "a calculated one, made by putting other elements into a structure from the Materials Project or the Crystallography Open Database and relaxing it with the learned potential PET-OMat"}, "ground_state": {"method": "r²SCAN", "program": "dft", "energy_above_hull_meV_per_atom": 19, "magnetic_order": "ferromagnetic", "kind_of_order_is_decided_in_this_method": false}, "notes_on_the_results": {"notes": ["At Mn, Ti, S1 and S2, a coarser mesh of k-points may change the gradient by up to a quarter, or by 0.04 × 10²¹ V/m² where it is small.", "The remaining notes are on the crystal's structure and ground state.", "The magnetic order is undecided, since the lowest states are too close to rank with confidence."]}, "run_times": {"this_property": ["r²SCAN single point with electric field gradients, 2 runs (7 atoms, spin-polarised): 56 s (2,592 k-points) and 59 s (1,274 k-points) on 16 vCPUs."]}}